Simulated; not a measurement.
{"formula": "Li2BaGeS4", "space_group": "I-42m", "property": "electric field gradients and quadrupole couplings", "method": {"name": "r²SCAN", "program": "dft", "known_error": "In our tests on 74 crystals, 83 quadrupole couplings of various elements lay typically 10% from the measured ones, and within 25% four times in five, though small ones can be far off."}, "notes": ["The gradients are for atoms at rest. Vzz is the tensor's principal value of largest size. A coupling is the size of eQVzz/h, for the isotope's tabulated quadrupole moment Q (Stone, IAEA, INDC(NDS)-0833, 2021).", "The remaining notes are on the crystal's structure and ground state.", "The gap in r²SCAN is typically 20 to 30% too narrow, by our tests."], "structure": {"cell": {"a": 6.667, "c": 8.141}, "sites": [["Li", "4d", 0, 0.5, 0.25], ["Ba", "2a", 0, 0, 0], ["Ge", "2b", 0, 0, 0.5], ["S", "8i", 0.1916, 0.1916, 0.3415]], "relaxed_in": "r²SCAN", "starting_structure": "a calculated one, made by putting other elements into a structure from the Materials Project or the Crystallography Open Database and relaxing it with the learned potential PET-OMat"}, "values": {"sites": {"Li": {"Vzz_1e21_V_per_m2": 0.182, "asymmetry": 0.0, "Vzz_axis": "along c", "isotope": "7Li", "quadrupole_coupling_size_MHz": 0.176, "highest_NQR_line_MHz": 0.088}, "Ba": {"Vzz_1e21_V_per_m2": -2.04, "asymmetry": 0.0, "isotope": "137Ba", "quadrupole_coupling_size_MHz": 11.7, "highest_NQR_line_MHz": 5.83}, "Ge": {"Vzz_1e21_V_per_m2": -0.075, "asymmetry": 0.0, "isotope": "73Ge", "quadrupole_coupling_size_MHz": 0.355, "highest_NQR_line_MHz": 0.059}, "S": {"Vzz_1e21_V_per_m2": 14.0, "asymmetry": 0.07, "isotope": "33S", "quadrupole_coupling_size_MHz": 23.5, "highest_NQR_line_MHz": 11.8}}}, "ground_state": {"method": "r²SCAN", "program": "dft", "energy_above_hull_meV_per_atom": 0, "magnetic_order": "none"}, "run_times": {"this_property": ["r²SCAN single point with electric field gradients (8 atoms, 192 k-points): 11 s on 4 vCPUs (Intel Xeon)."]}}